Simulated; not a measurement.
{"formula": "MgMn2Fe2(PO4)4", "space_group": "Pm", "property": "band gap", "method": {"name": "HSE06, without phonons or spin–orbit coupling", "program": "dft", "known_error": "In our tests on 44 magnetic insulators of 3d metals, HSE06 missed the measured gap, mostly an edge of absorption, by 0.7 eV on average, and was usually too wide."}, "notes": ["Whether the gap is direct is judged in the zone of the magnetic cell, which is twice as large as the crystal's primitive cell and folds its bands.", "HSE06 can hold up moments and open a false gap in a compound that is really a metal, as many with one d electron or a mixed valence are.", "The remaining notes are on the crystal's structure and ground state.", "r²SCAN+U can choose the wrong magnetic order, or give one to a crystal that really has none."], "caution": "The crystal's structure or ground state is in some doubt; see the notes after the results.", "structure": {"cell": {"a": 4.975, "b": 5.883, "c": 10.087, "beta": 91.06}, "sites": [["Mg", "1a", -0.0008, 0, -0.0027], ["Mn", "1a", 0.4082, 0, 0.8114], ["Mn", "1b", 0.8346, 0.5, 0.7588], ["Fe", "1a", 0.9847, 0, 0.3392], ["Fe", "1b", 0.4659, 0.5, 0.2881], ["P", "1a", 0.5244, 0, 0.1588], ["P", "1a", 0.8416, 0, 0.64], ["P", "1b", 0.0286, 0.5, 0.4584], ["P", "1b", 0.3032, 0.5, 0.9641], ["O", "1a", 0.1397, 0, 0.6636], ["O", "1a", 0.2157, 0, 0.1629], ["O", "1a", 0.6093, 0, 0.0117], ["O", "1a", 0.7602, 0, 0.4959], ["O", "1b", 0.0801, 0.5, 0.6078], ["O", "1b", 0.2845, 0.5, 0.1146], ["O", "1b", 0.5908, 0.5, 0.916], ["O", "1b", 0.7278, 0.5, 0.4305], ["O", "2c", 0.1498, 0.2847, 0.9083], ["O", "2c", 0.1749, 0.2991, 0.3868], ["O", "2c", 0.6543, 0.2057, 0.2298], ["O", "2c", 0.7009, 0.1985, 0.7167]], "relaxed_in": "r²SCAN+U (U = 1.7 eV on Mn and 2.5 eV on Fe)", "starting_structure": "a calculated one from the Alexandria database"}, "values": {"band_gap_eV": 0.05, "gap_type": "indirect", "least_direct_gap_eV": 0.21, "sizes_of_the_largest_moments_within_atomic_spheres_μB": {"Mn": 4.06, "Fe": 4.01}}, "ground_state": {"method": "r²SCAN+U", "program": "dft", "energy_above_hull_meV_per_atom": 72, "band_gap_eV": 0.0, "magnetic_order": "antiferromagnetic", "kind_of_order_is_decided_in_this_method": false}, "notes_on_the_results": {"notes": ["The remaining notes are on the crystal's structure and ground state.", "The magnetic order is undecided, since the lowest states are too close to rank with confidence.", "The ground state's Fermi level lies about 0.3 eV above a gap of about 0.3 eV, with 2 electrons between them for every 50 atoms, and about 0.3 eV below a gap of about 0.7 eV, with 2 holes between them for every 50 atoms.", "The crystal comes out as a metal with its U, which suits insulators: a U favours moments, and an order of charges or orbitals that would open a gap can be missed."]}, "run_times": {"this_property": ["HSE06 single point with band energies, 4 runs (50 atoms, 30 k-points, spin-polarised): from 3.4 min (bands at 7 k-points) to 4.6 min (bands at 9 k-points) on 32 vCPUs (AMD EPYC), summing to 16 min.", "PBEsol+U single point, 2 runs (50 atoms, 9 k-points, spin-polarised): 26 to 53 s each on 4 vCPUs (AMD EPYC).", "PBEsol+U search for the lowest filling of the orbitals (50 atoms, 9 k-points, spin-polarised, light settings): 11 min on 4 vCPUs (AMD EPYC).", "Together these used 9.4 vCPU-hours."]}}